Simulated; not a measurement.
{"material": "amorphous Al₆₈Mg₃₂ oxide", "family": "silicate glasses and oxynitrides", "design": {"base": "Al", "second": "Mg", "second_percent": 32, "third": null, "third_percent": 0, "fourth": null, "fourth_percent": 0, "nitrogen": 0}, "nominal_atomic_percent": {"Al": 29.06, "Mg": 13.68, "O": 57.26}, "method": "One cell of this glass, which learned potentials quenched from the melt and DFT then relaxed. One cell's values scatter about the glass's. Springs kept the hot anions from pairing. So fast a quench leaves more disorder than a real glass has, and the composition may really crystallise or unmix. VASP then calculated the cells in r²SCAN+rVV10 at one k-point, without spin. A learned potential proposes how the ions follow a strain or a field, and directions in which it slides are pinned. That can leave one cell's modulus a fifth too high. The moduli are Voigt's averages, an upper bound. Neighbours are counted within 1.32 times the cation's usual distance to its three nearest anions, and their means are over the cations. The mean bond length averages each kind of bond's median. The formation energy is from the elements' crystals and molecules, with no correction. The electrons' responses are plain r²SCAN's. The spectrum is of independent electrons on a finer mesh, with the empty bands raised by HSE06's shift. Tauc's line is fitted where α is 30,000 to 200,000 per cm, and no gap is given where it ends well below the cells' lowest transitions. The index is at 633 nm, from ε∞ in a finite field, with that spectrum's dispersion.", "check_against_measurements": {"summary": "Against measurements on dense films and bulk glasses of oxides and oxynitrides, this method's mean error, and its root-mean-square error in a change, were: density 1% low and 5% (45 cases); Young's modulus 18% low and 21% (29 cases); index 1% high and 3% (34 cases); dielectric constant κ 3% low and 37% (76 cases); Tauc gap 13% low and 23% (31 cases, and 1 with no value). Over amorphous materials of all sorts, they were 1% high and 2% for 50 bond lengths, and 1% high and 13% for 53 coordination numbers. No formation energy or thermal conductivity was compared.", "properties": {"density": {"bar": "met", "least_change_taken_as_resolved": "12%"}, "Young's modulus": {"bar": "missed, with an error in a change of 21% (23% among films), against a bar of 11% and 64% for predicting no change", "least_change_taken_as_resolved": "26%"}, "refractive index": {"bar": "missed, with an error in a change of 4.1% among films, against a bar of 3.5% and 19% for predicting no change", "least_change_taken_as_resolved": "7%"}, "dielectric constant κ": {"bar": "missed, with an error in a change of 37% (45% among films), against a bar of 15% and 90% for predicting no change", "least_change_taken_as_resolved": "45%"}, "Tauc gap": {"bar": "missed, with an error in a change of 23%, against a bar of 9% and 39% for predicting no change", "least_change_taken_as_resolved": "26%"}, "mean bond length": {"bar": "missed, with an error in a change of 2.7% among films, against a bar of 2% and 22% for predicting no change", "least_change_taken_as_resolved": "4%"}, "mean coordination number": {"bar": "missed, with an error in a change of 13% (15% among films), against a bar of 10% and 69% for predicting no change", "least_change_taken_as_resolved": "17%"}}}, "atoms_in_the_cell": {"Al": 30, "Mg": 14, "O": 59}, "density_g_per_cm3": 2.986, "youngs_modulus_gpa": 127.549, "mean_coordination": 4.455, "mean_bond_length_angstrom": 1.862, "formation_energy_ev_per_atom": -3.129, "bulk_modulus_gpa": 105.065, "shear_modulus_gpa": 49.145, "failures": [], "structure_from_the_learned_potential": {"cubic_cell_side_angstrom": 10.532, "positions_angstrom": {"Al": [[8.762, 4.497, 6.751], [3.313, 1.245, 9.602], [0.836, 7.275, 8.746], [1.933, 5.663, 3.102], [0.172, 4.996, 0.473], [7.983, 9.298, 9.605], [7.21, 9.895, 6.973], [0.804, 2.603, 8.761], [9.68, 8.406, 6.775], [2.552, 8.822, 3.175], [4.683, 7.334, 2.44], [8.599, 0.484, 0.992], [6.174, 5.53, 7.47], [1.572, 1.237, 4.848], [8.041, 2.706, 2.848], [4.74, 9.325, 8.869], [9.23, 1.485, 6.401], [5.664, 9.053, 4.468], [2.353, 9.398, 6.332], [0.968, 0.208, 2.186], [8.611, 6.266, 9.334], [5.603, 5.699, 10.306], [0.096, 3.37, 4.525], [4.346, 0.64, 6.602], [6.307, 2.617, 6.527], [2.638, 3.159, 1.398], [5.428, 3.268, 1.695], [9.576, 7.315, 3.551], [5.741, 1.354, 3.952], [3.659, 6.59, 8.419]], "Mg": [[7.3, 7.022, 4.993], [1.541, 5.01, 6.564], [10.381, 2.53, 1.508], [8.215, 3.594, 10.113], [10.4, 8.397, 0.611], [3.804, 6.807, 5.338], [3.903, 3.56, 8.577], [7.439, 5.363, 1.896], [8.553, 10.175, 3.892], [2.75, 8.86, 0.16], [3.659, 3.649, 4.364], [7.614, 8.208, 1.782], [0.241, 10.378, 8.693], [5.394, 10.337, 1.423]], "O": [[3.909, 3.883, 2.416], [5.28, 7.29, 4.11], [7.454, 5.591, 6.277], [1.609, 1.129, 9.363], [6.191, 0.878, 6.845], [4.705, 6.393, 7.014], [2.966, 6.961, 2.541], [10.295, 4.474, 5.855], [4.843, 0.049, 4.784], [0.393, 6.319, 3.362], [2.767, 8.404, 4.93], [6.436, 9.47, 8.662], [2.076, 6.628, 7.67], [1.928, 3.682, 7.94], [6.754, 6.203, 9.036], [3.629, 2.726, 0.003], [5.283, 1.566, 2.238], [6.545, 8.642, 5.926], [6.257, 4.146, 0.344], [6.773, 9.396, 3.169], [9.462, 8.676, 2.432], [6.721, 3.826, 2.828], [8.07, 2.871, 6.336], [8.696, 9.318, 7.943], [4.115, 10.337, 10.249], [1.838, 2.9, 4.312], [7.98, 6.657, 3.161], [1.681, 10.421, 3.74], [1.53, 9.164, 1.641], [9.211, 7.861, 5.191], [4.081, 1.634, 8.083], [0.627, 6.472, 10.297], [10.063, 1.667, 7.92], [1.639, 1.739, 1.679], [8.286, 2.236, 1.051], [8.759, 4.605, 8.501], [8.543, 10.516, 5.866], [4.116, 5.296, 9.488], [1.448, 4.509, 1.698], [2.677, 5.308, 4.772], [3.887, 9.505, 7.328], [9.47, 10.286, 10.222], [2.571, 0.643, 6.101], [5.835, 6.69, 1.269], [4.17, 9.055, 2.295], [8.9, 5.237, 0.513], [4.037, 7.87, 9.541], [5.164, 2.623, 5.117], [10.417, 1.695, 5.133], [0.723, 9.2, 6.92], [5.707, 3.841, 7.616], [7.5, 1.388, 3.81], [1.152, 8.798, 9.53], [9.806, 0.673, 2.294], [0.089, 3.375, 10.249], [7.193, 9.983, 0.666], [9.792, 6.99, 7.968], [8.499, 7.767, 10.371], [9.617, 3.441, 3.104]]}}, "structure_relaxed_by_dft": {"cubic_cell_side_angstrom": 10.52, "positions_angstrom": {"Al": [[8.756, 4.493, 6.745], [3.308, 1.251, 9.588], [0.827, 7.269, 8.732], [1.938, 5.648, 3.096], [0.167, 4.983, 0.479], [7.97, 9.286, 9.601], [7.205, 9.878, 6.97], [0.798, 2.601, 8.745], [9.665, 8.416, 6.763], [2.552, 8.807, 3.172], [4.677, 7.321, 2.432], [8.572, 0.485, 0.996], [6.175, 5.529, 7.462], [1.567, 1.244, 4.834], [8.029, 2.703, 2.847], [4.731, 9.316, 8.855], [9.216, 1.48, 6.383], [5.662, 9.037, 4.464], [2.352, 9.401, 6.322], [0.955, 0.193, 2.183], [8.612, 6.256, 9.328], [5.6, 5.692, 10.294], [0.094, 3.38, 4.507], [4.347, 0.649, 6.584], [6.304, 2.614, 6.527], [2.635, 3.145, 1.404], [5.419, 3.267, 1.696], [9.574, 7.301, 3.547], [5.739, 1.349, 3.95], [3.649, 6.577, 8.411]], "Mg": [[7.297, 7.015, 4.979], [1.536, 5.011, 6.559], [10.368, 2.513, 1.497], [8.183, 3.589, 10.091], [10.384, 8.377, 0.611], [3.808, 6.801, 5.338], [3.905, 3.557, 8.571], [7.435, 5.353, 1.899], [8.549, 10.161, 3.888], [2.734, 8.857, 0.143], [3.658, 3.645, 4.366], [7.613, 8.194, 1.786], [0.227, 10.372, 8.684], [5.37, 10.331, 1.41]], "O": [[3.903, 3.883, 2.419], [5.276, 7.275, 4.102], [7.449, 5.584, 6.262], [1.607, 1.127, 9.339], [6.196, 0.875, 6.845], [4.698, 6.377, 7.01], [2.963, 6.95, 2.538], [10.285, 4.471, 5.847], [4.847, 0.047, 4.784], [0.394, 6.292, 3.351], [2.769, 8.395, 4.927], [6.427, 9.459, 8.656], [2.069, 6.621, 7.662], [1.931, 3.68, 7.928], [6.752, 6.196, 9.028], [3.626, 2.724, 0.007], [5.274, 1.566, 2.239], [6.539, 8.623, 5.925], [6.245, 4.135, 0.343], [6.783, 9.379, 3.176], [9.465, 8.664, 2.428], [6.707, 3.823, 2.833], [8.062, 2.869, 6.326], [8.694, 9.32, 7.948], [4.103, 10.326, 10.233], [1.835, 2.904, 4.284], [7.978, 6.647, 3.155], [1.671, 10.401, 3.739], [1.534, 9.144, 1.637], [9.211, 7.853, 5.182], [4.086, 1.637, 8.072], [0.604, 6.461, 10.279], [10.043, 1.669, 7.904], [1.637, 1.722, 1.676], [8.263, 2.235, 1.048], [8.754, 4.602, 8.492], [8.545, 10.486, 5.859], [4.113, 5.29, 9.48], [1.449, 4.498, 1.694], [2.677, 5.307, 4.771], [3.883, 9.501, 7.314], [9.453, 10.276, 10.221], [2.577, 0.657, 6.081], [5.832, 6.685, 1.264], [4.172, 9.046, 2.303], [8.885, 5.224, 0.514], [4.021, 7.865, 9.526], [5.148, 2.607, 5.126], [10.403, 1.704, 5.119], [0.722, 9.205, 6.907], [5.71, 3.841, 7.612], [7.496, 1.386, 3.814], [1.137, 8.791, 9.518], [9.783, 0.675, 2.294], [0.092, 3.366, 10.237], [7.171, 9.969, 0.665], [9.772, 6.993, 7.956], [8.488, 7.755, 10.366], [9.602, 3.442, 3.088]]}}, "run_times": ["melt and quench on the learned potential PET-MAD-S 1.6 (with VASP's single points, to correct its pressure), 6 runs (98 to 103 atoms): 5,500 to 5,881 s each on 4 vCPUs (AMD EPYC).", "r²SCAN+rVV10 relaxation in VASP, 6 runs (98 to 103 atoms): 167 to 296 s each on 16 vCPUs (AMD EPYC, Intel Xeon).", "r²SCAN response to a field in VASP, 4 runs (103 atoms): 617 to 902 s each on 16 vCPUs (AMD EPYC).", "r²SCAN+rVV10 force constants in VASP, 4 runs (103 atoms): 554 to 725 s each on 16 vCPUs (AMD EPYC).", "r²SCAN+rVV10 elastic constants in VASP, 6 runs (98 to 103 atoms): 511 to 956 s each on 16 vCPUs (AMD EPYC).", "HSE06 levels in VASP, 4 runs (103 atoms): 88 to 254 s each on 16 vCPUs (AMD EPYC, Intel Xeon).", "r²SCAN optical spectrum in VASP, 4 runs (103 atoms): 311 to 658 s each on 16 vCPUs (AMD EPYC)."]}